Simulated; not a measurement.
{"formula": "Ba4MnN4", "space_group": "P-1", "property": "magnetic ordering temperature, exchange couplings and magnons", "method": {"name": "r²SCAN fit to collinear orders' energies, with a classical Monte Carlo", "program": "The DFT code and UppASD 6.0.2", "known_error": "On insulators in our tests, it came within a quarter of the measured ordering temperature for 8 of 17, and was mostly too high."}, "notes": ["These values belong to the calculated collinear order, which may well not be the real one, and another order would have others.", "The couplings are from the energies of collinear orders, with the relaxed crystal held. 23 runs were made, in cells of up to 36 atoms. The k-meshes have 24 to 60 points.", "The Curie–Weiss temperature is much rougher than an ordering temperature, and can have the wrong sign where couplings compete.", "With the same couplings, quantum spins S would have mean-field and Curie–Weiss temperatures (S + 1)/S times as large as these classical ones.", "For Cr, Mn, Fe and Ni, r²SCAN's couplings are about 1.2 to 2.2 times too strong (judging by Alaei et al., arXiv:2504.15764). Classical spins order too low, which partly hides that in the temperature.", "The remaining notes are on the crystal's structure and ground state.", "r²SCAN can choose the wrong magnetic order, or give one to a crystal that really has none."], "caution": "Some of these results are doubtful; see the notes after them.", "structure": {"cell": {"a": 6.377, "b": 7.14, "c": 9.307, "alpha": 104.04, "beta": 93.63, "gamma": 96.01}, "sites": [["Ba", "2i", 0.2392, 0.4165, 0.4368], ["Ba", "2i", 0.2368, 0.5173, 0.8933], ["Ba", "2i", 0.2506, 0.1109, 0.0833], ["Ba", "2i", 0.2585, 0.0264, 0.6274], ["Mn", "2i", 0.2034, 0.7768, 0.2617], ["N", "2i", 0.0305, 0.694, 0.3832], ["N", "2i", 0.0432, 0.7837, 0.0968], ["N", "2i", 0.3064, 0.0242, 0.3419], ["N", "2i", 0.3998, 0.6209, 0.2186]], "relaxed_in": "r²SCAN", "starting_structure": "a calculated one from the Alexandria database"}, "values": {"neel_temperature_K": null}, "ground_state": {"method": "r²SCAN", "program": "dft", "energy_above_hull_meV_per_atom": 95, "magnetic_order": "antiferromagnetic", "kind_of_order_is_decided_in_this_method": false}, "notes_on_the_results": {"notes": ["The fit is too poor for any of the figures below to be given as a value. Such a misfit comes from couplings of more than two spins, from orbitals that are filled differently in different orders, or from longer couplings than could be fitted.", "They are fitted to E = −Σ J e·e over pairs of unit vectors, so a positive J favours parallel spins. There are 7 couplings, out to 7.1 Å, which take in those of longer bonds. Of the couplings, 5 are too small to tell from none, and taken as none. The fit misses the energies by 15 meV per spin, where those energies span 63 meV per spin. The spins are Mn 1.2 μB, by the orders' net moments.", "The chief couplings in meV, each with the first atom's number of such neighbours and how their spins lie: Mn–Mn +15.0 (1 at 5.74 Å, parallel), −29.7 (1 at 6.95 Å, opposed).", "All of one atom's couplings add up to: Mn +44.6 meV. In such a sum each counts as positive where it favours this order. In the model, parallel spins lie 30 meV per spin above this order, with the structure held.", "In the model this order is stable against every small turn, so no spiral, canting or other order lies lower.", "In a classical Monte Carlo (UppASD) it orders at 4.3 K, against 173 K in mean field. Its couplings of over a twentieth of the strongest join the spins only into chains. The Monte Carlo's figure then rests on what little holds the order together, and on the shape of the sample that was simulated, so it isn't given as a value. Whether and where the real crystal orders would also depend on quantum fluctuations and on the anisotropy, which is left out. The Curie–Weiss temperature is −57 K for these classical spins.", "Magnons, by UppASD's linear spin-wave theory without anisotropy: their band is 85 meV wide, and long waves travel at 31 km/s in the fastest direction. The long waves' speed in the slowest direction couldn't be settled.", "The remaining notes are on the crystal's structure and ground state.", "The magnetic order is undecided, since the lowest states are too close to rank with confidence.", "Calculated moments can open a gap as narrow as this crystal's in one that is really a metal, as r²SCAN's do in TaSe₂, though a real gap may also be wider."]}, "run_times": {"this_property": ["r²SCAN single point, 23 runs (spin-polarised): from 15 s to 84 s (both of those: 36 atoms, 30 k-points) on 16 vCPUs, summing to 12 min.", "UppASD, classical Heisenberg Monte Carlo temperature scan with the model's ground state and spin waves (4 spins and 4 couplings per cell, supercells of some thousands of spins): 20 s on 16 vCPUs (Intel Xeon).", "Together these used 3.3 vCPU-hours."]}}